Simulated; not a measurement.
{"formula": "Mg4P6N12S", "space_group": "I-43m", "property": "electric field gradients and quadrupole couplings", "method": {"name": "r²SCAN", "program": "dft", "known_error": "In our tests on 74 crystals, 83 quadrupole couplings of various elements lay typically 10% from the measured ones, and within 25% four times in five, though small ones can be far off."}, "notes": ["The gradients are for atoms at rest. Vzz is the tensor's principal value of largest size. A coupling is the size of eQVzz/h, for the isotope's tabulated quadrupole moment Q (Stone, IAEA, INDC(NDS)-0833, 2021).", "The remaining notes are on the crystal's structure and ground state.", "The gap in r²SCAN is typically 20 to 30% too narrow, by our tests."], "structure": {"cell": {"a": 8.285}, "sites": [["Mg", "8c", 0.1712, 0.1712, 0.1712], ["P", "12d", 0.25, 0.5, 0], ["N", "24g", 0.1427, 0.1427, 0.4173], ["S", "2a", 0, 0, 0]], "relaxed_in": "r²SCAN", "starting_structure": "a measured one from the Crystallography Open Database"}, "values": {"sites": {"Mg": {"Vzz_1e21_V_per_m2": -0.4, "asymmetry": 0.0, "isotope": "25Mg", "quadrupole_coupling_size_MHz": 1.94, "highest_NQR_line_MHz": 0.583}, "P": {"Vzz_1e21_V_per_m2": -0.89, "asymmetry": 0.0}, "N": {"Vzz_1e21_V_per_m2": 5.64, "asymmetry": 0.63, "Vzz_axis": "along ⟨110⟩", "isotope": "14N", "quadrupole_coupling_size_MHz": 2.79, "highest_NQR_line_MHz": 2.53}, "S": {"Vzz_1e21_V_per_m2": 0.0}}}, "ground_state": {"method": "r²SCAN", "program": "dft", "energy_above_hull_meV_per_atom": 0, "magnetic_order": "none"}, "notes_on_the_results": {"notes": ["By Löwdin's projections, N's p orbital along the axis of Vzz holds 1.32 electrons, and the two across it 1.68 each on average. These counts move charge from anions to cations, so they compare only between sites with like neighbours, and to about 0.03 electron. They can explain a change of tens of percent in a gradient, but no smaller one."]}, "run_times": {"this_property": ["r²SCAN single point with electric field gradients (23 atoms, 6×6×6 k-mesh): 7 s on 4 vCPUs (AMD EPYC).", "r²SCAN single point (23 atoms, 6×6×6 k-mesh): 12 s on 4 vCPUs (AMD EPYC).", "Together these used 76 vCPU-seconds."]}}